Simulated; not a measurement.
{"formula": "La4B6O15", "space_group": "C2/c", "property": "relaxed structure and formation energy", "method": {"name": "r²SCAN", "program": "dft", "known_error": "On oxides and halides in our tests, it missed measured formation enthalpies by 0.07 eV per atom and volumes by 1% on average. Its competing phases and elements may have used any of our builds. Put on one zero, their energies agreed within 0.13 meV per atom in nine of ten, but about one magnetic run in fifty ended in another state."}, "notes": ["A learned potential took the relaxation's first steps, and DFT finished it. No distortion of lower symmetry was looked for, except any that an order of spins or orbitals brings, so the crystal may be unstable against one.", "The hull is built from a list of measured and predicted phases of these elements, in the same method. Most of those were relaxed by a learned potential and then loosely by DFT, which in a few left the potential's cell as it was.", "A label such as La1 counts that element's sites, in the structure's order.", "The formation energy is relative to double hcp La, α-rhombohedral B and O₂ molecules.", "Our list of phases has no other structure of this formula, so none was compared.", "The relaxed crystal is itself among the listed phases, one from the Materials Project.", "The gap in r²SCAN is typically 20 to 30% too narrow, by our tests."], "structure": {"cell": {"a": 12.182, "b": 4.486, "c": 19.777, "beta": 97.54}, "sites": [["La", "8f", 0.1216, 0.2101, 0.0935], ["La", "8f", 0.1416, 0.2121, 0.3035], ["B", "8f", 0.06, 0.282, 0.6943], ["B", "8f", 0.1051, 0.2899, 0.9107], ["B", "8f", 0.1735, 0.1996, 0.4726], ["O", "4e", 0, 0.8452, 0.25], ["O", "8f", 0.0023, 0.1833, 0.6253], ["O", "8f", 0.0585, 0.3985, 0.1955], ["O", "8f", 0.0931, 0.3918, 0.4326], ["O", "8f", 0.1303, 0.1025, 0.972], ["O", "8f", 0.1698, 0.1508, 0.7012], ["O", "8f", 0.1873, 0.2702, 0.8642], ["O", "8f", 0.2091, 0.2864, 0.5461]], "relaxed_in": "r²SCAN", "before_relaxation": {"source": "a calculated one from the Materials Project", "space_group": "C2/c", "cell": {"a": 12.242, "b": 4.532, "c": 19.838, "beta": 97.53}, "sites": [["La", "8f", 0.1256, 0.213, 0.0946], ["La", "8f", 0.1407, 0.2158, 0.3042], ["B", "8f", 0.0626, 0.2757, 0.6946], ["B", "8f", 0.1013, 0.2906, 0.9117], ["B", "8f", 0.1719, 0.1989, 0.4734], ["O", "4e", 0, 0.8531, 0.25], ["O", "8f", 0.007, 0.184, 0.6239], ["O", "8f", 0.062, 0.4059, 0.1966], ["O", "8f", 0.09, 0.3904, 0.4338], ["O", "8f", 0.1285, 0.1032, 0.9734], ["O", "8f", 0.172, 0.1402, 0.7023], ["O", "8f", 0.1827, 0.2698, 0.8645], ["O", "8f", 0.211, 0.2863, 0.5469]]}}, "values": {"formation_energy_eV_per_atom": -3.177, "energy_above_hull_meV_per_atom": 23, "cohesive_energy_eV_per_atom": 7.0, "band_gap_eV": 5.18, "gap_is_direct": false, "least_direct_gap_eV": 5.35, "density_g_per_cm3": 5.33, "volume_Å3_per_atom": 10.71, "magnetic_order": "none", "dimensions_of_bonding": 3, "is_polar": false, "nearest_neighbours_Å": {"B–O": 1.43, "La–O": 2.37}, "neighbours": {"La1": "8 O at 2.37 to 2.72 Å [1 more O at 3.19 Å]", "La2": "9 O at 2.39 to 2.98 Å [1 more O at 3.28 Å]", "B1, B2 and B3": "4 O at 1.43 to 1.52 Å", "O1 and O4": "2 B at 1.46 to 1.51 Å (129 to 136° apart) and 2 La at 2.51 to 2.81 Å", "O2": "2 B at 1.48 and 1.52 Å (128° apart) and 2 La at 2.42 and 2.98 Å", "O3, O6 and O7": "1 B at 1.43 to 1.45 Å and 3 La at 2.37 to 2.68 Å", "O5": "2 B at 1.45 and 1.47 Å (125° apart) and 1 La at 2.47 Å", "O8": "2 B at 1.51 and 1.52 Å (86° apart) and 2 La at 2.69 and 2.72 Å"}, "shortest_distances_of_other_pairs_Å": {"La–B": 3.13, "La–La": 3.8}, "lowest_mixture_of_other_formulas": [{"formula": "LaBO3", "space_group": "Pnma", "share_of_atoms": 0.64, "formation_energy_eV_per_atom": -3.343, "structure_is_from": "the Materials Project"}, {"formula": "La4B14O27", "space_group": "C2/c", "share_of_atoms": 0.36, "formation_energy_eV_per_atom": -2.945, "structure_is_from": "the Materials Project"}], "energy_above_that_mixture_meV_per_atom": 23}, "notes_on_the_results": {"notes": ["Through its 8 O, La1 shares a face with 1 La, edges with 2 La and 2 B, and corners with 3 La and 9 B. Through its 9 O, La2 shares faces with 2 La, edges with 2 La and 4 B, and corners with 5 La and 4 B. Through its 4 O, B1 shares edges with 3 La, and corners with 4 La and 2 B (B–O–B 128 to 136°). Through its 4 O, B2 shares edges with 2 La, and corners with 4 La and 3 B (B–O–B 125 to 129°). Through its 4 O, B3 shares edges with 1 La and 1 B, and corners with 5 La and 2 B (B–O–B 125 to 129°).", "No moments survive from a start with parallel spins.", "The band gap is indirect, from the zone-boundary point k = (0.5, 0.5, −0.5) to Γ. The least direct gap lies at the zone-boundary point k = (0.5, 0.5, 0). Here k is in the reciprocal axes of the conventional cell."]}, "run_times": {"relaxation_and_ground_state": ["The learned potential PET-MAD, first guess at the structure, which DFT may not use (50 atoms): 16 s on 4 vCPUs (AMD EPYC).", "r²SCAN single point, 2 runs (50 atoms): 13 s (80 k-points) and 20 s (25 k-points, spin-polarised) on 16 vCPUs (AMD EPYC).", "r²SCAN relaxation (50 atoms, 25 k-points, 6 steps): 14 s on 16 vCPUs (AMD EPYC).", "r²SCAN single point with band energies, 2 runs (50 atoms, 25 k-points): 39 s (bands at 42 k-points) and 73 s (bands at 60 k-points) on 4 vCPUs (Intel Xeon).", "Together these used 21 vCPU-minutes."]}}